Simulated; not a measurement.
{"formula": "Bi2Se3", "space_group": "R-3m", "property": "a structure, formation energy and energy above competing phases from up to four learned potentials", "method": {"name": "a look by learned potentials, starting from the crystal as relaxed in r²SCAN+rVV10", "program": "UPET 0.3.1; MACE 0.3.16; ASE 3.30", "run_in": "the learned potential PET-MAD", "as_run": ["Learned potentials relaxed the crystal again, with its symmetry kept, so the structure and all values here come from their relaxations and not from DFT's. They give no moments and no gap. This is PET-MAD's structure."], "in_general": "Up to four learned potentials, and not DFT, relax the crystal, its elements and its likeliest competing phases: PET-MAD 1.6 and PET-OMATPES, which learned r²SCAN, and PET-OMat and MACE-MPA-0, which learned PBE. The first that suits it gives the values. None has dispersion or tells magnetic orders apart. For nine in ten dense, nonmagnetic crystals, volume was within 1% of r²SCAN's, and energy above competing phases within 25 meV per atom. ASE relaxes each structure, and our own scripts compare their energies. A gas is taken as a solid, with a fixed correction to r²SCAN's gas in the potentials that learned that functional.", "caveats": ["This crystal's bonds form no network in three dimensions. If its parts are held together only weakly, the volume can be far off, since the energy then changes little with the gaps between them and no potential has dispersion."]}, "notes": ["potential | learned from | space group | volume (Å³ per atom) | formation energy (eV per atom) | height above the lowest mixture (meV per atom) | height above the formula's lowest other listed structure (meV per atom)", "This crystal's bonds form no network in three dimensions. If its parts are held together only weakly, the volume can be far off, since the energy then changes little with the gaps between them and no potential has dispersion.", "Fixed settings of the potentials' relaxations of a crystal and its competing phases, unless a run says otherwise: BFGS moves the atoms and the cell together, in steps of up to 0.15 Å, until the forces are under 0.003 eV/Å or ten energies in a row lie within 0.04 meV per atom. It stops after 300 steps, or fewer in a cell of over 20 atoms, and has then settled only if its energy moved by under 2 meV per atom in the last fifth of those steps."], "structure": {"cell": {"a": 4.144, "c": 29.347}, "sites": [["Bi", "6c", 0, 0, 0.3992], ["Se", "3a", 0, 0, 0], ["Se", "6c", 0, 0, 0.2145]], "relaxed_in": "r²SCAN+rVV10", "starting_structure": "a measured one from the Crystallography Open Database"}, "values": {"volume_in_a_learned_potential_at_its_own_relaxed_structure_in_Å³_per_atom": 29.76, "formation_energy_in_a_learned_potential_at_its_own_relaxed_structures_in_eV_per_atom": -0.437, "energy_above_competing_phases_in_a_learned_potential_at_its_own_relaxed_structures_in_meV_per_atom": -75}, "notes_on_the_results": {"notes": ["Learned potentials relaxed the crystal again, with its symmetry kept, so the structure and all values here come from their relaxations and not from DFT's. They give no moments and no gap. This is PET-MAD's structure.", "Relaxed Bi₂Se₃: space group R-3m, 5 atoms in the primitive cell, 29.76 Å³ per atom, 7.31 g/cm³", "{\"group\": \"R-3m\", \"cell\": {\"a\": 4.184, \"c\": 29.448}, \"sites\": [[\"Bi\", \"6c\", 0, 0, 0.3989], [\"Se\", \"3a\", 0, 0, 0], [\"Se\", \"6c\", 0, 0, 0.2158]]}", "Neighbours: Bi has 6 Se (3 at 2.86 and 3 at 3.09 Å) [BiSe₆ octahedron, angles 85 to 94°]. Se1 has 6 Bi at 3.09 Å. Se2 has 3 Bi at 2.86 Å.", "The strongest bonds, judged by their lengths, form layers, and the shortest contact between those is Se–Se at 3.77 Å.", "PET-MAD | r²SCAN | R-3m | 29.76 | −0.437 | −75 | −17", "PET-OMATPES | r²SCAN | R-3m | 30.33 | −0.442 | −81 | −22", "PET-OMat | PBE | R-3m | 31.94 | −0.383 | −82 | −30", "MACE-MPA-0 | PBE | R-3m | 31.15 | −0.412 | −65 | −25", "Each potential's energies are on its own scale. It relaxed the elements too, and the listed phases that were likeliest to compete: 5 compounds of other formulas and 2 other structures of this formula. In PET-MAD the energy above these competing phases is −75 meV per atom, which is the height above the mixture.", "In PET-MAD, PET-OMATPES and PET-OMat, the lowest mixture is 51% BiSe₂ (from the Materials Project, space group C2/m) and 49% Bi₈Se₉ (from the Materials Project, space group R-3m), by atoms. In MACE-MPA-0, it is 70% Bi₃Se₄ (from Alexandria, space group R-3m) and 30% BiSe₂ (from the Materials Project, space group C2/m), by atoms. In PET-MAD, PET-OMATPES and MACE-MPA-0, the formula's lowest other listed structure is Bi₂Se₃ (from the Materials Project, space group Pnma). In PET-OMat, it is Bi₂Se₃ (structure by analogy, space group C2/m).", "Relaxing the crystal took 8 steps in PET-MAD, 13 steps in PET-OMATPES (from PET-MAD's result), 18 steps in PET-OMat and 15 steps in MACE-MPA-0."]}, "run_times": {"this_calculation": ["The learned potentials MACE-MPA-0, PET-MAD, PET-OMat and PET-OMATPES, relaxation in each, 12 runs: from 18 s (5 atoms) to 42 s (20 atoms) on 4 vCPUs, summing to 5.6 min."]}}